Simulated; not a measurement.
{"title": "HCl splitting its H–Cl bond, from starts over ZrCl and O, on bare monoclinic ZrO₂(001) (after 1 HCl)", "sort": "a cation's further halogenation", "process": "chemical etching, by neutral molecules or atoms in a vacuum, with no ions, light or solvent", "equation": "*ZrCl + HCl(g) → *ZrCl–Cl + H (on 1 O), where Cl99 is shared with Zr87", "notation": "A star marks an atom that is bound to the rest of the solid, a dot a dangling bond, and (g) one molecule or atom in the gas. A cation is written with every halogen that touches it, shared ones included, and without its other anions, so that isn't its valence.", "surface": "bare monoclinic ZrO₂(001). The surface had already been through *Zr + *O + HCl(g) → *Zr–Cl + *O–H. Each earlier step gave the lowest such product that a search found, whatever its barrier.", "molecules": ["HCl, hydrogen chloride"], "series": [{"series": "A molecule parts over two of the surface's atoms (the etchant: HCl; the proton's relay: none; the earlier steps: 1 × HCl on one cation; the atoms to which its halves are drawn: a cation and O)", "what_changes": "the surface and its site", "here": "bare monoclinic ZrO₂(001); Zr and O"}, {"series": "A molecule parts over two of the surface's atoms (the etchant: HCl; the proton's relay: none; the surface: bare monoclinic ZrO₂(001); the atoms to which its halves are drawn: Zr and O; the earlier steps' gas: HCl)", "what_changes": "the number of earlier steps on that atom", "here": "1"}, {"series": "A molecule parts over two of the surface's atoms (the etchant: HX; the proton's relay: none; the surface: bare monoclinic ZrO₂(001); the earlier steps: 1 × HX on one Zr; the atoms to which its halves are drawn: Zr and O)", "what_changes": "the halogen X", "here": "Cl"}], "method": {"slab": "The slab was cut from the bulk crystal, with 4 trilayers, of which the lowest is held. Its back is bare and relaxed. For this record DFT relaxed all but the 24 held atoms of the slab's 98 (Zr₃₂HO₆₄Cl), in a periodic cell of 10.26 by 10.46 Å at 90° (1.07 nm²) that is 25 Å high. The cell's sides and the held atoms' places were set beforehand, with our DFT code, another plane-wave PAW code.", "dft": "Plane-wave PAW DFT in VASP 6.6.1, with a cutoff of 500 eV, the Γ point alone, Gaussian smearing of 0.01 eV and a dipole correction. Each gas is one molecule in a box, at the same cutoff. The PAW datasets are VASP's Cl_h, H_GW, O_GW_new and Zr_sv_GW, whose projectors are applied in real space on slabs. Structures were converged on r²SCAN+rVV10's own forces, to 0.03 eV/Å unless a doubt says otherwise, by our optimiser, in which a learned potential only chooses the next point. Each energy is then a single point from a fresh start, with its total moment held at a whole number. Where a closed shell on a slab had orbitals that polarise easily, or a narrow gap, a start with opposed moments was tried too, and a triplet if that won, if the gap was narrow or, in r²SCAN+rVV10, if one atom had filled and empty levels close together. A molecule with a small gap was tried at other total moments. Other methods began from r²SCAN+rVV10's moments, and on a slab kept an open shell's total. The lowest state is given, and that search can miss a lower one. The values in HSE06-D3(BJ), rev-vdW-DF2 and RPBE are such single points on r²SCAN+rVV10's structures, and not those methods' own minima or saddles. RPBE has no dispersion term, so can put a state that dispersion binds, as it does a large adsorbed molecule, far too high. Short launches in RPBE start each run, seed its spins, and print the charges of r²SCAN+rVV10's orbitals, which they then hold still. Their energies and forces, of which VASP can warn, aren't used. HSE06's exact exchange is on VASP's coarser grid (PRECFOCK = Fast), which by an estimate puts about 1% of such cases off by 0.02 to 0.05 eV, or over 10% of a small value.", "search": "Paths were searched with the potential PET-MAD (PET-MAD-S 1.6, learned from r²SCAN without spin), with D3(BJ) added. From 8 choices of reacting atoms it relaxed 80 poses with the bonds half made, tried to climb from 8 of them to saddles, and drove the bonds from 10 other starts, and found 7 paths, repeats included. The choices were of these sorts: over two bonded atoms; over two atoms that aren't bonded. 3 of the lowest paths were then tried in DFT. The record gives one that runs downhill from the gas if there is one, and otherwise the lowest, preferring those without side reactions. A lower path, or another reaction altogether, may exist. Any barrier between the gas and the path's start wasn't searched for in DFT. Beside those counts, a second search from 29 new starts, with another learned potential, offered DFT two further paths.", "zero_point_terms": "They are harmonic, from the vibrations of 10 atoms at and around the reacting bonds, with all the others held. DFT's are from central differences of 0.03 Å, which soften the turning of an X–H, so that a free H₂'s or HF's reads up to about 200i cm⁻¹. "}, "known_errors": ["This sort of step hasn't been checked against measurements. Where 17 saddles from the same search were set against experiments, mostly for small molecules on silicon and metals, r²SCAN+rVV10's energy from the gas was off by 0.38 eV on average (70% of their mean size), and too low in 16. These checks, and any counts of repeated searches, are from calculations in our DFT code, another code. The quickest 26 of 28 steps that were searched afresh in both codes had the same sort of outcome, though in one a search found only a part of the path. Their r²SCAN+rVV10 barriers and other energies differed by a mean 0.018 eV (under 2%), and by at most 0.05 eV but for two reaction energies (0.13 and 0.28 eV), whose searches probably found different products. The other 2 weren't compared.", "In a random 44 steps with a whole barrier, a harder search from another seed moved that by a mean 0.04 eV (3%), and lowered no highest saddle by over 0.05 eV, but in two it found only a barrier 0.3 or 0.5 eV (5 or 48%) higher. Of eight with a partial or stray path, it lowered one by 1.05 eV (75% of those barriers' mean). Of 11 with no barrier, it gave a saddle in one. ", "Energies are electronic ones, extrapolated to no smearing, with no zero-point, thermal or entropy terms and no spin–orbit coupling. They hold for this slab and coverage, and the slab's size wasn't varied for this case.", "A surface that earlier steps prepared may not be in its lowest form. "], "reacting_bonds": {"mechanism_searched": "The molecule's Cl goes to Zr. Its H is drawn towards O, but may end elsewhere.", "site_and_mechanism": "over two bonded atoms", "bonds_to_form": ["Zr81–Cl99"], "bonds_to_break": ["Cl99–H100"], "pairs_that_the_search_drew_together": ["O93–H100"], "bonds_free_to_break_or_stay": ["Zr81–O93"]}, "outcome": "No barrier was found along this path. DFT followed it downhill to the reacted state. It starts 0.52 eV below the reactants apart, with the gas's nearest atom 1.7 Å from one of the surface's. That took a rough scan of the bonds' lengths out of a shallow minimum, which rose by no more than 0.01 eV.", "values": [{"quantity": "barrier from the path's start to its end", "definition": "No saddle was found, in r²SCAN+rVV10. The other methods didn't test that.", "eV": {"r²SCAN+rVV10": 0.0}}, {"quantity": "adsorption energy", "definition": "The energy of the path's start less that of the reactants apart. It's negative where the gas binds, before it reacts. Only places near the reacting sites were searched.", "eV": {"r²SCAN+rVV10": -0.52, "HSE06-D3(BJ)": -0.52, "rev-vdW-DF2": -0.44, "RPBE": 0.14}, "agreement": "The slab's 3 methods with dispersion agree on the sign, and span 0.08 eV, or 15% of r²SCAN+rVV10's value. RPBE, without dispersion, has the opposite sign to r²SCAN+rVV10.", "zero_point_term_to_add_eV": {"r²SCAN+rVV10": 0.05}}, {"quantity": "reaction energy", "definition": "The energy of the path's end less that of the reactants apart. It's negative where the step releases energy. The product is the minimum in which this path ends, and may not be the lowest.", "eV": {"r²SCAN+rVV10": -1.21, "HSE06-D3(BJ)": -1.19, "rev-vdW-DF2": -1.01, "RPBE": -0.18}, "agreement": "The slab's 3 methods with dispersion agree on the sign, and span 0.20 eV, or 17% of r²SCAN+rVV10's value. RPBE, without dispersion, has the same sign as r²SCAN+rVV10.", "zero_point_term_to_add_eV": {"r²SCAN+rVV10": 0.14}}, {"quantity": "reaction energy to the lowest product found", "definition": "The energy of the same bond's splitting, to the lowest product of a separate search over sites and conformers, which a learned potential proposed and DFT relaxed. No path to that product was calculated. This case's series take this value. Its route or site: over two atoms that aren't bonded. In it Zr81 is bonded to O93, O79, O73, O69, O65, Cl97 and Cl99; O91 is bonded to H100, Zr83 and Zr86; Cl99 is bonded to Zr86 and Zr81; H100 is bonded to O91.", "eV": {"r²SCAN+rVV10": -1.94, "HSE06-D3(BJ)": -2.01, "rev-vdW-DF2": -1.69, "RPBE": -0.8}, "agreement": "The slab's 3 methods with dispersion agree on the sign, and span 0.32 eV, or 16% of r²SCAN+rVV10's value. RPBE, without dispersion, has the same sign as r²SCAN+rVV10."}], "states": {"about": "All of these are r²SCAN+rVV10's, unless a key names another method. An atom's number is its place in the cell, and a bonded neighbour is any atom within about 1.3 times the sum of the covalent radii, which at a saddle can be a mere contact. Energies count from the surface before the step, with any arriving gas far away. Stiff vibrations are the harmonic ones above 1300 cm⁻¹, of the atoms around the reacting bonds alone. A slab's gap and edges are those of the whole thin slab at its k-points, surface states and underside included, so they aren't the material's own. Where a molecule has no bound empty level, its LUMO is a state of its box. The dipole is the whole cell's, and is positive where its positive end is on top. Bader's charges are from VASP's smooth valence density, in basins that critic2 found, and in tests lay up to 0.23 e from those of our DFT code (about 6% of Si's, and 10% of H's). ", "in_order": [{"state": "the surface before the step", "is": "a minimum", "lengths_Å": {"Zr81–O93": 1.99}, "bonded_neighbours_Å": {"Zr81": "O93 1.99, O79 1.99, O73 2.10, O69 2.13, O65 2.29, Cl97 2.56", "O93": "Zr85 1.98, Zr81 1.99"}, "bader_charges_e": {"Zr81": 2.61, "O93": -1.23}, "gap_eV": {"r²SCAN+rVV10": 3.9, "HSE06-D3(BJ)": 4.99}, "band_edges_from_the_vacuum_eV": {"r²SCAN+rVV10": {"highest_filled": -7.33, "lowest_empty": -3.42}, "HSE06-D3(BJ)": {"highest_filled": -8.06, "lowest_empty": -3.07}}, "dipole_e_Å": -0.03, "angles_deg": {"Zr81–O93–Zr85": 113}}, {"state": "the arriving gas", "is": "a molecule of HCl", "lengths_Å": {"Cl99–H100": 1.28}, "stiff_vibrations_per_cm": [2979], "bonded_neighbours_Å": {"Cl99": "H100 1.28", "H100": "Cl99 1.28"}, "bader_charges_e": {"Cl99": -0.3, "H100": 0.3}, "homo_lumo_gap_eV": {"r²SCAN+rVV10": 7.79, "HSE06-D3(BJ)": 8.3}}, {"state": "the path's start", "is": "a minimum", "energy_eV": -0.52, "lengths_Å": {"Zr81–Cl99": 3.58, "Cl99–H100": 1.34, "O93–H100": 1.69, "Zr81–O93": 2.05}, "stiff_vibrations_per_cm": [2100], "bonded_neighbours_Å": {"Zr81": "O79 1.99, O93 2.05, O73 2.09, O69 2.12, O65 2.22, Cl97 2.55", "O93": "Zr85 2.02, Zr81 2.05", "Cl99": "H100 1.34, Zr87 2.93", "H100": "Cl99 1.34"}, "bader_charges_e": {"Zr81": 2.62, "O93": -1.27, "Cl99": -0.44, "H100": 0.43, "sum over the atoms from the gas": -0.01}, "gap_eV": {"r²SCAN+rVV10": 3.83, "HSE06-D3(BJ)": 4.92}, "dipole_e_Å": -0.03, "other_bonds_since_the_reactants": "Zr87–Cl99 formed"}, {"state": "the path's end", "is": "a minimum", "energy_eV": -1.21, "lengths_Å": {"Zr81–Cl99": 2.71, "Cl99–H100": 2.38, "O93–H100": 0.97, "Zr81–O93": 2.23}, "stiff_vibrations_per_cm": [3689], "bonded_neighbours_Å": {"Zr81": "O79 1.99, O69 2.12, O73 2.14, O65 2.22, O93 2.23, Cl97 2.63, Cl99 2.71", "O93": "H100 0.97, Zr85 2.13, Zr81 2.23", "Cl99": "Zr87 2.69, Zr81 2.71", "H100": "O93 0.97"}, "bader_charges_e": {"Zr81": 2.63, "O93": -1.36, "Cl99": -0.69, "H100": 0.67, "sum over the atoms from the gas": -0.02}, "gap_eV": {"r²SCAN+rVV10": 3.71, "HSE06-D3(BJ)": 4.74}, "dipole_e_Å": -0.01, "other_bonds_since_the_reactants": "O68–Zr85 and Zr87–Cl99 formed"}]}, "structures": {"about": "Positions in Å of the reacting groups and the atoms that hold them, with the vacuum along +z. The minima and saddles are r²SCAN+rVV10's. The slab is periodic in its plane, so two bonded atoms may be printed a cell apart.", "the path's start": "O65 0.85 3.62 13.05; O69 2.92 1.28 13.34; O73 3.23 3.90 13.89; O79 0.18 1.55 14.33; Zr81 1.87 2.53 14.70; Zr85 4.17 0.13 15.03; Zr87 -1.10 0.26 15.15; O93 2.79 1.23 15.99; Cl97 0.96 4.36 16.23; Cl99 0.26 1.17 17.59; H100 1.47 1.01 17.04", "the path's end": "O65 0.82 3.60 13.16; O69 2.94 1.27 13.35; O73 3.22 3.82 13.94; O79 0.30 1.32 14.08; Zr81 1.83 2.41 14.76; Zr85 4.54 -0.12 14.83; Zr87 -1.03 0.27 15.15; O93 3.12 1.03 15.93; Cl97 1.19 4.56 16.13; Cl99 0.45 1.63 16.95; H100 2.67 0.82 16.76"}, "run_times": ["search for the lowest product with the learned potential PET-MAD and D3(BJ), 2 runs (98 to 100 atoms): 353 to 453 s each on 16 vCPUs (AMD EPYC).", "r²SCAN+rVV10 relaxation in VASP, with the learned potential PET-MAD choosing the steps, 7 runs (96 to 100 atoms): 295 to 1,160 s each on 32 vCPUs (AMD EPYC, Intel Xeon).", "r²SCAN+rVV10 single point in VASP, after a rough start in RPBE, 9 runs (96 to 100 atoms): 248 to 328 s each on 32 vCPUs (AMD EPYC, Intel Xeon).", "r²SCAN+rVV10 relaxation of a molecule in VASP, with the learned potential PET-MAD choosing the steps (2 atoms): 57 s on 8 vCPUs (AMD EPYC).", "r²SCAN+rVV10 single point of a molecule in VASP, after a rough start in RPBE (2 atoms): 91 s on 8 vCPUs (AMD EPYC).", "relaxations with the learned potential PET-MAD and D3(BJ) (98 atoms): 272 s on 8 vCPUs (AMD EPYC).", "search for the step's paths with the learned potential PET-MAD and D3(BJ) (100 atoms): 1,215 s on 16 vCPUs (AMD EPYC).", "starts for a second search with the learned potential PET-MAD and D3(BJ) (100 atoms): 348 s on 8 vCPUs (AMD EPYC).", "searches for saddles and their ends with a learned potential, and not DFT (100 atoms): 44 s on one shared H100.", "single points on a second search's paths with the learned potential PET-MAD and D3(BJ) (100 atoms): 213 s on 4 vCPUs (AMD EPYC).", "r²SCAN+rVV10 search for saddles and their ends in VASP, with the learned potential PET-MAD choosing the steps (100 atoms): 4,458 s on 32 vCPUs (AMD EPYC).", "rev-vdW-DF2 single point in VASP, after a rough start in RPBE, 4 runs (98 to 100 atoms): 211 to 258 s each on 16 vCPUs (AMD EPYC, Intel Xeon).", "RPBE single point in VASP, after a rough start in RPBE, 4 runs (98 to 100 atoms): 199 to 224 s each on 16 vCPUs (AMD EPYC, Intel Xeon).", "HSE06-D3(BJ) single point in VASP, after a rough start in RPBE, 4 runs (98 to 100 atoms): 524 to 900 s each on 32 vCPUs (AMD EPYC, Intel Xeon).", "rev-vdW-DF2 single point of a molecule in VASP, after a rough start in RPBE (2 atoms): 48 s on 8 vCPUs (AMD EPYC).", "RPBE single point of a molecule in VASP, after a rough start in RPBE (2 atoms): 26 s on 8 vCPUs (AMD EPYC).", "HSE06-D3(BJ) single point of a molecule in VASP, after a rough start in RPBE (2 atoms): 37 s on 8 vCPUs (AMD EPYC).", "r²SCAN+rVV10 force constants by finite differences in VASP, 3 runs (98 to 100 atoms): 3,904 to 6,124 s each on 32 vCPUs (AMD EPYC, Intel Xeon).", "r²SCAN+rVV10 force constants by finite differences in VASP (2 atoms): 359 s on 8 vCPUs (AMD EPYC)."]}